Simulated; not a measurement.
{"material": "amorphous Mg₀.₆Zr₀.₄O₁.₄ on Ga₂AsP", "family": "amorphous insulators on silicon, germanium and other cubic channels", "design": {"channel": "Ga2AsP", "host": "Mg", "guest": "Zr", "share": 0.4, "nitrogen": 0}, "what": "band alignment of amorphous Mg₀.₆Zr₀.₄O₁.₄ and Ga₂AsP(001), as the mean of 10 stacks", "method": "A stack is periodic, with two abrupt interfaces on Ga₂AsP(001), and has no native oxide, interlayer, hydrogen or fixed charge. Both of the channel's faces end in Ga. The insulator has just enough extra anions to take the electrons of the faces' cut bonds. The channel is an unstrained, ordered cell of eight atoms, and not a random alloy. The insulator was melted and quenched between the faces by the learned potential PET-MAD, with every mass set to 25 u, under restraints that keep the channel whole, its back bonds free of anions, the anions apart and the film unpolarised. Then r²SCAN relaxed it for up to about eight steps at one k-point, with the channel's inner planes held, and lined up the two sides by the potentials at their atoms. The insulator's edges are medians over 6 cells of the glass alone, which PET-MAD quenched and r²SCAN relaxed. They are from PBE0 with 1/ε∞ of exact exchange, in one snapshot of PET-MAD's zero-point and 300 K vibrations. The channel's edges are HSE06's at r²SCAN's lattice, with the valence edge raised as spin–orbit coupling raises r²SCAN's. The code is our DFT code, but for the channel's lattice and spin–orbit shift and the glass's ε∞, which are VASP's. The optical permittivity is from r²SCAN in VASP.", "check_against_measurements": {"summary": "This method failed its check, against internal photoemission from one group on 12 channels and photoemission from seven groups on silicon. Between channels, a change in the insulator's conduction edge over the channel's valence edge was 0.68 eV off (root mean square), where 0.5 was allowed and predicting no change gives 0.70. A change of insulator was 0.69 eV off for electrons, against 0.64, and 0.87 for holes, against 0.92. Without silica, both were about twice as far off as predicting no change. Against internal photoemission, the conduction edges of insulators other than silica lay 0.5 eV too low on silicon, on average, and 0.5 eV too high on germanium. Barriers for holes were 0.7 eV too high on average, and Al₂O₃'s and HfO₂'s on silicon 0.9 to 2.3 eV too high. Nine of the alloy channels weren't compared, SiGe among them. The channel's gap, which the barrier for electrons subtracts, is unchecked, as are the density, the permittivity and the bonds.", "properties": {}}, "caveats": ["The potential feels no long-range field, and it sets where the ions near the interface end up, and so the interface's dipole. Melting eight pairs again in r²SCAN moved their mean barriers by up to 0.7 eV, and the standard errors leave that out.", "A stack has a gap if r²SCAN gives it over 0.3 eV at its one k-point. The others are averaged in, and the mean is unsound if they are the majority.", "By our own rule, a cell is partly crystallised if its cations' strongest Bragg peak is over half a perfect crystal's. Glassy ones have 0.15 to 0.4 of it, and some lie between.", "The hybrid's gaps of these glasses can miss those of real films by about 2 eV either way. Silica's is 9.9 eV against a measured 8.9 (Afanas'ev and Stesmans, 2000)."], "percent_of_stacks_with_a_gap": 100.0, "channel_gap_ev": 1.815, "values": {"electron_barrier_ev": 1.433, "hole_barrier_ev": 2.771, "insulator_gap_ev": 6.018, "density_g_cm3": 4.091, "optical_permittivity": 3.584}, "standard_errors_of_sampling": {"electron_barrier_ev": 0.095, "hole_barrier_ev": 0.085, "insulator_gap_ev": 0.078, "density_g_cm3": 0.042, "optical_permittivity": 0.044}, "standard_deviation_between_stacks_ev": 0.192, "with_the_glass_edges_from": {"r2scan": {"electron_barrier_ev": 0.881, "hole_barrier_ev": 1.57}, "hse06": {"electron_barrier_ev": 1.145, "hole_barrier_ev": 2.33}, "dielectric_dependent_pbe0_at_rest": {"electron_barrier_ev": 1.571, "hole_barrier_ev": 2.929}}, "partly_crystallised_but_counted_with_the_rest": {"stacks": "0 of 10", "cells_of_the_glass": "1 of 6"}, "definitions": "The barrier for holes is the channel's valence edge less the insulator's, and that for electrons is the insulator's conduction edge less the channel's. By our own rule, the glass's valence edge passes over one filled level for every 20 anions, which in oxides usually puts it 0.2 to 0.7 eV under the highest, and with nitrogen can put it further. Its conduction edge passes over up to as many empty levels that are spread over fewer than ten atoms.", "run_times": ["r²SCAN and HSE06 on the channel's crystal in our DFT code (8 atoms): 49 s on 16 vCPUs (AMD EPYC).", "melt, quench and vibrations of the glass with PET-MAD, 6 runs (113 atoms): 1,947 to 2,046 s each on 4 vCPUs (AMD EPYC).", "r²SCAN relaxation of the glass in our DFT code, 6 runs (113 atoms): 136 to 338 s each on 16 vCPUs (AMD EPYC, Intel Xeon).", "levels of the glass in our DFT code, once with HSE06 and twice with dielectric-dependent PBE0, 6 runs (113 atoms): 216 to 600 s each on 16 vCPUs (AMD EPYC, Intel Xeon).", "melt and quench of the insulator on the channel with PET-MAD, 10 runs (237 atoms): 766 to 2,568 s each on 16 vCPUs (AMD EPYC, Intel Xeon).", "r²SCAN relaxation of the stack in our DFT code, 10 runs (237 atoms): 173 to 738 s each on 16 vCPUs (AMD EPYC, Intel Xeon)."]}